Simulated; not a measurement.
{"title": "SiH₄(g) + H* → SiH₃* + H₂(g), at a surface Ge atom on H-covered Ge(110)", "sort": "exchange with a surface group", "process": "epitaxy on Ge from the vapour, or its doping, pretreatment or contamination", "equation": "SiH₄(g) + H* → SiH₃* + H₂(g)", "surface": "H-covered Ge(110): unreconstructed. Each dangling bond bears H. The site is a surface Ge atom. In the equation, * marks a group on the surface.", "molecules": ["silane"], "series": [{"series": "exchange with a surface group, as the crystal changes (reaction: SiH₄(g) + H* → SiH₃* + H₂(g); face: (110); cover of the other sites: H)", "what_changes": "the crystal", "here": "Ge, at a surface Ge atom"}, {"series": "exchange with a surface group, as the face changes (reaction: SiH₄(g) + H* → SiH₃* + H₂(g); crystal: Ge; cover of the other sites: H; at a surface Ge atom)", "what_changes": "the face", "here": "(110)"}, {"series": "exchange with a surface group, as the reaction changes (crystal: Ge; face: (110); cover of the other sites: H; at a surface Ge atom)", "what_changes": "the reaction", "here": "SiH₄(g) + H* → SiH₃* + H₂(g)"}], "method": {"slab": "The slab has 5 atomic layers, and was built at the bulk's r²SCAN+rVV10 lattice constants. Its lowest layer is held, as is the underside's ending of H. The top's reconstruction and cover were chosen, and weren't tested against others. For this record DFT relaxed all but the 24 held atoms of the slab's 84 (Ge₆₀H₂₄), in a periodic cell of 12.00 by 11.31 Å at 90° (1.36 nm²) that is 30 Å high.", "dft": "Plane-wave PAW DFT in our DFT code, with a cutoff of 510 eV (around which the plane waves fade out), a 2×2 mesh of k-points shifted from Γ by 0.5 and 0.5 of a step, Gaussian smearing of 0.02 eV and a dipole correction. Each gas is one molecule in a box, at the same cutoff. Structures were converged on r²SCAN+rVV10's own forces, to 0.03 eV/Å unless a doubt says otherwise, by our optimiser, in which a learned potential only chooses the next point. Each energy is then a single point with a search for lower electronic states, magnetic ones included. The values in HSE06-D3(BJ), rev-vdW-DF2, RPBE and ωB97M-V are such single points on r²SCAN+rVV10's structures, and not those methods' own minima or saddles. RPBE has no dispersion term, so can put a state that dispersion binds, as it does a large adsorbed molecule, far too high.", "search": "Paths were searched with the potential PET-MAD (PET-MAD-S 1.6, learned from r²SCAN without spin), with D3(BJ) added. From 2 choices of reacting atoms it relaxed 107 poses with the bonds half made, tried to climb from 18 of them to saddles, and drove the bonds from 10 other starts, and found 11 paths, repeats included. The choices were of these sorts: the two bonds swap partners; the molecule's Si atom gives one of its own H atoms to the leaving group, and takes the surface's. 5 of the lowest paths were then tried in DFT. The record gives one that runs downhill from the gas if there is one, and otherwise the lowest, preferring those without side reactions. Each saddle has a negative curvature in DFT, and was followed down on both sides. A lower path, or another reaction altogether, may exist. Any barrier between the gas and the path's start wasn't searched for in DFT.", "clusters": "A value “on a cluster” is the slab's in ωB97M-V, plus the named method's less ωB97M-V's on H14Ge4Si, which is cut from each structure around the reacting atoms, with H on its 7 cut bonds. A gas is its own cluster. Those runs are our DFT code's, all-electron and scalar-relativistic, with the functionals in x2c-TZVPPall with added diffuse functions, and with no counterpoise correction. CCSD(T) is on restricted Hartree–Fock orbitals, with a frozen core and frozen natural orbitals, in x2c-TZVPPall, and MP2 adds the step to x2c-QZVPPall with diffuse functions, without extrapolating. Whatever the cluster leaves out, such as most of a molecule's binding by dispersion, stays the hybrid's. As a test of the cut, the change from r²SCAN+rVV10 to ωB97M-V in the barrier differs by 0.01 eV between cluster and slab, or 1% of that value.", "zero_point_terms": "They are harmonic, from the vibrations of 12 atoms at and around the reacting bonds, with all the others held. Each is for r²SCAN+rVV10's own states, and needn't suit a method whose value is between others.", "warnings": "The optimiser's points go through the program's interface for dynamics, which can warn of a trajectory's energy whenever the search jumps to an unrelated structure. A real change of electronic state at a given structure shows against its single point, and is then listed as a doubt."}, "known_errors": ["This sort of step hasn't been checked against measurements. Where 17 of our saddles' energies from the gas were set against experiments, mostly for small molecules on silicon and metals, r²SCAN+rVV10 was off by 0.38 eV on average (70% of their mean size), and too low in 16. On the same structures the error was 0.30 eV (55%) in rev-vdW-DF2, 0.28 eV (51%) in RPBE.", "In 94 random steps of this kind, a second search with two to four times the tries found a path more than 0.1 eV lower, or one with no barrier, in 6, where barriers averaged 1.0 eV. Six slower ones hadn't ended, and neither search can find a mechanism that wasn't among its routes.", "On our structures, mostly of non-metals, VASP's single points repeated 133 of r²SCAN+rVV10's barriers to 0.008 eV on average (1% of their mean size), and 159 reaction energies to 0.012 eV (1%). A finer k-mesh moved such values by under 0.01 eV on average (under 1%), and by 0.17 eV at most.", "Energies are electronic ones, extrapolated to no smearing, with no zero-point, thermal or entropy terms and no spin–orbit coupling. They hold for this slab and coverage, and the slab's size wasn't varied for this case."], "doubts": ["Some of these results are doubtful; see the notes after them."], "reacting_bonds": {"site_and_mechanism": "the molecule's Si atom gives one of its own H atoms to the leaving group, and takes the surface's", "bonds_to_form": ["Si85–Ge8", "Si85–H83", "H87–H86"], "bonds_to_break": ["Si85–H86", "Si85–H87", "Ge8–H83"]}, "outcome": "One saddle was found on the path.", "values": [{"quantity": "barrier", "definition": "The energy of the saddle less that of the path's start.", "eV": {"r²SCAN+rVV10": 2.33, "CCSD(T) on a cluster": 2.54, "HSE06-D3(BJ)": 2.37, "rev-vdW-DF2": 2.22, "RPBE": 2.26, "ωB97M-V": 2.48}, "agreement": "The slab's 4 methods with dispersion span 0.26 eV, or 11% of r²SCAN+rVV10's value.", "zero_point_term_to_add_eV": {"r²SCAN+rVV10": -0.12}}, {"quantity": "saddle's energy from the gas", "definition": "The energy of the saddle less that of the reactants apart. It's negative where the saddle lies below the gas's level.", "eV": {"r²SCAN+rVV10": 2.21, "CCSD(T) on a cluster": 2.38, "HSE06-D3(BJ)": 2.17, "rev-vdW-DF2": 2.09, "RPBE": 2.33, "ωB97M-V": 2.32}, "agreement": "The slab's 4 methods with dispersion agree on the sign, and span 0.23 eV, or 10% of r²SCAN+rVV10's value. RPBE, without dispersion, has the same sign as r²SCAN+rVV10.", "zero_point_term_to_add_eV": {"r²SCAN+rVV10": -0.09}}, {"quantity": "reverse barrier", "definition": "The energy of the saddle less that of the path's end.", "eV": {"r²SCAN+rVV10": 2.47, "CCSD(T) on a cluster": 2.65, "HSE06-D3(BJ)": 2.56, "rev-vdW-DF2": 2.38, "RPBE": 2.26, "ωB97M-V": 2.55}, "agreement": "The slab's 4 methods with dispersion span 0.18 eV, or 7% of r²SCAN+rVV10's value.", "zero_point_term_to_add_eV": {"r²SCAN+rVV10": -0.04}}, {"quantity": "largest rise", "definition": "Each method's own largest rise from one state to a later one, between the reactants and the products, among the states that it calculated. In r²SCAN+rVV10 it's from the path's start to the saddle.", "eV": {"r²SCAN+rVV10": 2.33, "CCSD(T) on a cluster": 2.54, "HSE06-D3(BJ)": 2.37, "rev-vdW-DF2": 2.22, "RPBE": 2.33, "ωB97M-V": 2.48}, "agreement": "The slab's 4 methods with dispersion span 0.26 eV, or 11% of r²SCAN+rVV10's value.", "zero_point_term_to_add_eV": {"r²SCAN+rVV10": -0.12}}, {"quantity": "adsorption energy", "definition": "The energy of the path's start less that of the reactants apart. It's negative where the gas binds, before it reacts. Only places near the reacting sites were searched.", "eV": {"r²SCAN+rVV10": -0.13, "CCSD(T) on a cluster": -0.16, "HSE06-D3(BJ)": -0.2, "rev-vdW-DF2": -0.13, "RPBE": 0.07, "ωB97M-V": -0.17}, "agreement": "The slab's 4 methods with dispersion agree on the sign, and span 0.07 eV, or 54% of r²SCAN+rVV10's value. RPBE, without dispersion, has the opposite sign to r²SCAN+rVV10.", "zero_point_term_to_add_eV": {"r²SCAN+rVV10": 0.03}}, {"quantity": "reaction energy", "definition": "The energy of the products apart less that of the reactants apart. It's negative where the step releases energy. The surface after was relaxed from this path's end, and may not be in its lowest form.", "eV": {"r²SCAN+rVV10": -0.23, "CCSD(T) on a cluster": -0.22, "HSE06-D3(BJ)": -0.33, "rev-vdW-DF2": -0.25, "RPBE": 0.05, "ωB97M-V": -0.18}, "agreement": "The slab's 4 methods with dispersion agree on the sign, and span 0.15 eV, or 65% of r²SCAN+rVV10's value. RPBE, without dispersion, has the opposite sign to r²SCAN+rVV10.", "zero_point_term_to_add_eV": {"r²SCAN+rVV10": -0.09}}, {"quantity": "reaction energy before anything leaves", "definition": "The energy of the path's end less that of the reactants apart.", "eV": {"r²SCAN+rVV10": -0.26, "CCSD(T) on a cluster": -0.27, "HSE06-D3(BJ)": -0.39, "rev-vdW-DF2": -0.29, "RPBE": 0.07, "ωB97M-V": -0.23}, "agreement": "The slab's 4 methods with dispersion agree on the sign, and span 0.16 eV, or 62% of r²SCAN+rVV10's value. RPBE, without dispersion, has the opposite sign to r²SCAN+rVV10.", "zero_point_term_to_add_eV": {"r²SCAN+rVV10": -0.05}}, {"quantity": "desorption energy of what leaves", "definition": "The energy of the products apart less that of the path's end. It includes the surface's relaxation afterwards, and no barrier to it was searched for.", "eV": {"r²SCAN+rVV10": 0.03, "CCSD(T) on a cluster": 0.05, "HSE06-D3(BJ)": 0.06, "rev-vdW-DF2": 0.04, "RPBE": -0.02, "ωB97M-V": 0.05}, "agreement": "The slab's 4 methods with dispersion agree on the sign, and span 0.03 eV.", "zero_point_term_to_add_eV": {"r²SCAN+rVV10": -0.04}}], "rate_constants": {"about": "log₁₀ of rates in s⁻¹ over one saddle at one site, by harmonic transition-state theory. Each takes its method's energies, and r²SCAN+rVV10's quantum vibrations of the atoms that the zero-point terms cover, with those under 50 cm⁻¹ raised to that. The spread is that of the methods with dispersion. It isn't the whole error, since tunnelling, other paths, anharmonic motion and the other atoms' entropy are left out. None is given where a barrier is too low for the theory, or from a molecule that the method binds by under 3kT. They haven't been checked against measurements, and aren't rates of growth or etching.", "tables": [{"of": "From the gas over the saddle. It's for a free site and an ideal gas at 1 Torr, and holds while adsorbed molecules mostly desorb again. None is given where they would mostly fill the site.", "rates": [{"celsius": 300, "log10_per_second": {"r²SCAN+rVV10": -13.7, "CCSD(T) on a cluster": -15.2, "HSE06-D3(BJ)": -13.4, "rev-vdW-DF2": -12.7, "RPBE": -14.8, "ωB97M-V": -14.7}, "spread_in_decades": 2.5}, {"celsius": 400, "log10_per_second": {"r²SCAN+rVV10": -10.8, "CCSD(T) on a cluster": -12.1, "HSE06-D3(BJ)": -10.6, "rev-vdW-DF2": -9.9, "RPBE": -11.8, "ωB97M-V": -11.6}, "spread_in_decades": 2.2}, {"celsius": 500, "log10_per_second": {"r²SCAN+rVV10": -8.6, "CCSD(T) on a cluster": -9.7, "HSE06-D3(BJ)": -8.4, "rev-vdW-DF2": -7.8, "RPBE": -9.4, "ωB97M-V": -9.3}, "spread_in_decades": 1.9}]}, {"of": "From the path's start over the saddle. The molecule can desorb instead, so this doesn't rank gases by how readily they react.", "rates": [{"celsius": 300, "log10_per_second": {"r²SCAN+rVV10": null, "CCSD(T) on a cluster": null, "HSE06-D3(BJ)": -6.7, "rev-vdW-DF2": null, "RPBE": null, "ωB97M-V": null}}]}]}, "states": {"about": "All of these are r²SCAN+rVV10's, unless a key names another method. An atom's number is its place in the cell, and a bonded neighbour is any atom within about 1.3 times the sum of the covalent radii, which at a saddle can be a mere contact. Energies count from the surface before the step, with any arriving gas far away. An imaginary wavenumber is from DFT's curvature along a direction that the optimiser's model gave, so its size is a lower limit. Stiff vibrations are the harmonic ones above 1300 cm⁻¹, of the atoms around the reacting bonds alone. Bader's charges are left out where their basins were doubtful, and on a slab with covalent bonds between like atoms, where their signs can mislead. Löwdin's are on another scale, and are too positive by the electrons that their orbitals miss, as their mean shows. A slab's gap and edges are those of the whole thin slab at its k-points, surface states and underside included, so they aren't the material's own. Those points omit Γ, so they can overstate even the slab's gap, and serve only to compare states. Where a molecule has no bound empty level, its LUMO is a state of its box. The dipole is the whole cell's, and is positive where its positive end is on top.", "in_order": [{"state": "the surface before the step", "is": "a minimum", "lengths_Å": {"Ge8–H83": 1.54}, "stiff_vibrations_per_cm": [2039, 2040, 2044], "bonded_neighbours_Å": {"Ge8": "H83 1.54, Ge5 2.43, Ge4 2.43, Ge20 2.44", "H83": "Ge8 1.54"}, "loewdin_charges_e": {"Ge8": 0.09, "H83": -0.02, "mean of all atoms": 0.03}, "gap_eV": {"r²SCAN+rVV10": 2.12, "HSE06-D3(BJ)": 2.48}, "band_edges_from_the_vacuum_eV": {"r²SCAN+rVV10": {"highest_filled": -4.96, "lowest_empty": -2.84}, "HSE06-D3(BJ)": {"highest_filled": -5.13, "lowest_empty": -2.65}}, "dipole_e_Å": 0.01}, {"state": "the arriving gas", "is": "a molecule of SiH₄", "lengths_Å": {"H87–H86": 2.42, "Si85–H86": 1.48, "Si85–H87": 1.48}, "stiff_vibrations_per_cm": [2237, 2242, 2243, 2244], "bonded_neighbours_Å": {"Si85": "H88 1.48, H87 1.48, H86 1.48, H89 1.48", "H86": "Si85 1.48", "H87": "Si85 1.48"}, "loewdin_charges_e": {"Si85": 0.56, "H86": -0.08, "H87": -0.08, "mean of all atoms": 0.05}, "homo_lumo_gap_eV": {"r²SCAN+rVV10": 8.81, "HSE06-D3(BJ)": 9.0}}, {"state": "the path's start", "is": "a minimum", "energy_eV": -0.13, "lengths_Å": {"Si85–Ge8": 4.27, "Si85–H83": 3.3, "H87–H86": 2.42, "Si85–H86": 1.48, "Si85–H87": 1.48, "Ge8–H83": 1.54}, "stiff_vibrations_per_cm": [2040, 2046, 2052, 2232, 2236, 2239, 2243], "bonded_neighbours_Å": {"Ge8": "H83 1.54, Ge4 2.43, Ge5 2.43, Ge20 2.43", "H83": "Ge8 1.54", "Si85": "H86 1.48, H87 1.48, H89 1.48, H88 1.48", "H86": "Si85 1.48", "H87": "Si85 1.48"}, "loewdin_charges_e": {"Ge8": 0.09, "H83": -0.03, "Si85": 0.54, "H86": -0.07, "H87": -0.08, "mean of all atoms": 0.03}, "gap_eV": {"r²SCAN+rVV10": 2.12, "HSE06-D3(BJ)": 2.48}, "dipole_e_Å": 0.02}, {"state": "the saddle", "is": "a saddle", "energy_eV": 2.21, "lengths_Å": {"Si85–Ge8": 3.81, "Si85–H83": 2.82, "H87–H86": 1.14, "Si85–H86": 1.65, "Si85–H87": 1.53, "Ge8–H83": 1.55}, "angles_deg": {"H86–Si85–Ge8": 159, "H87–Si85–Ge8": 149, "H83–Ge8–Si85": 40, "H86–Si85–H83": 150, "H87–Si85–H83": 168, "Ge8–H83–Si85": 119, "Si85–H86–H87": 63, "Si85–H87–H86": 75}, "imaginary_wavenumber_per_cm": 1036, "stiff_vibrations_per_cm": [1683, 2012, 2041, 2049, 2119, 2204, 2225], "bonded_neighbours_Å": {"Ge8": "H83 1.55, Ge4 2.43, Ge20 2.44, Ge5 2.44", "H83": "Ge8 1.55", "Si85": "H89 1.49, H88 1.49, H87 1.53, H86 1.65", "H86": "Si85 1.65", "H87": "Si85 1.53"}, "loewdin_charges_e": {"Ge8": 0.09, "H83": -0.04, "Si85": 0.13, "H86": 0.11, "H87": 0.08, "mean of all atoms": 0.03}, "gap_eV": {"r²SCAN+rVV10": 2.12, "HSE06-D3(BJ)": 2.48}, "dipole_e_Å": 0.04}, {"state": "the path's end", "is": "a minimum", "energy_eV": -0.26, "lengths_Å": {"Si85–Ge8": 2.39, "Si85–H83": 1.48, "H87–H86": 0.74, "Si85–H86": 4.94, "Si85–H87": 4.32, "Ge8–H83": 3.3}, "stiff_vibrations_per_cm": [2036, 2039, 2197, 2212, 2227, 4410], "bonded_neighbours_Å": {"Ge8": "Si85 2.39, Ge5 2.44, Ge4 2.44, Ge20 2.45", "H83": "Si85 1.48", "Si85": "H83 1.48, H89 1.49, H88 1.49, Ge8 2.39", "H86": "H87 0.74", "H87": "H86 0.74"}, "loewdin_charges_e": {"Ge8": -0.03, "H83": -0.07, "Si85": 0.42, "H86": 0.03, "H87": 0.04, "mean of all atoms": 0.03}, "gap_eV": {"r²SCAN+rVV10": 2.1, "HSE06-D3(BJ)": 2.46}, "dipole_e_Å": 0.0}, {"state": "the surface after the step", "is": "a minimum", "lengths_Å": {"Si85–Ge8": 2.39, "Si85–H83": 1.48, "Ge8–H83": 3.3}, "stiff_vibrations_per_cm": [2032, 2038, 2198, 2212, 2229], "bonded_neighbours_Å": {"Ge8": "Si85 2.39, Ge4 2.44, Ge5 2.44, Ge20 2.45", "H83": "Si85 1.48", "Si85": "H83 1.48, H89 1.49, H88 1.49, Ge8 2.39"}, "loewdin_charges_e": {"Ge8": -0.03, "H83": -0.07, "Si85": 0.43, "mean of all atoms": 0.03}, "gap_eV": {"r²SCAN+rVV10": 2.1, "HSE06-D3(BJ)": 2.46}, "band_edges_from_the_vacuum_eV": {"r²SCAN+rVV10": {"highest_filled": -4.96, "lowest_empty": -2.86}, "HSE06-D3(BJ)": {"highest_filled": -5.13, "lowest_empty": -2.68}}, "dipole_e_Å": 0.0}, {"state": "the leaving gas", "is": "a molecule of H₂", "lengths_Å": {"H87–H86": 0.74}, "stiff_vibrations_per_cm": [4433], "bonded_neighbours_Å": {"H86": "H87 0.74", "H87": "H86 0.74"}, "loewdin_charges_e": {"H86": 0.04, "H87": 0.04, "mean of all atoms": 0.04}, "homo_lumo_gap_eV": {"r²SCAN+rVV10": 10.91, "HSE06-D3(BJ)": 11.49}}]}, "structures": {"about": "Positions in Å of the reacting groups and the atoms that hold them, with the vacuum along +z. The slab is periodic in its plane, so two bonded atoms may be printed a cell apart. The minima and saddles are r²SCAN+rVV10's.", "the path's start": "Ge4 2.00 4.26 15.20; Ge5 6.00 4.26 15.19; Ge8 4.00 5.65 15.19; Ge20 4.00 7.07 13.21; H83 3.99 6.56 16.42; Si85 5.51 5.56 19.18; H86 5.46 5.50 20.65; H87 6.82 5.05 18.71; H88 4.43 4.72 18.61; H89 5.35 6.96 18.73", "the saddle": "Ge4 2.00 4.26 15.19; Ge5 6.00 4.26 15.21; Ge8 3.99 5.64 15.18; Ge20 4.00 7.07 13.21; H83 3.97 6.57 16.42; Si85 5.45 5.82 18.70; H86 5.56 5.64 20.33; H87 6.48 5.36 19.72; H88 4.27 4.94 18.88; H89 5.09 7.21 19.10", "the path's end": "Ge4 2.00 4.24 15.16; Ge5 5.99 4.25 15.19; Ge8 3.99 5.65 15.24; Ge20 4.00 7.08 13.25; H83 4.53 7.88 17.62; Si85 3.81 6.60 17.42; H86 -0.34 4.13 18.47; H87 0.34 4.34 18.67; H88 4.36 5.58 18.35; H89 2.37 6.79 17.74"}, "notes_on_the_results": {"doubts": ["Another proposed path, which might be lower, came to nothing in DFT. It reacted in another way first."]}, "run_times": ["relaxations with the learned potential PET-MAD and D3(BJ) (84 atoms): 24 s on 8 vCPUs (AMD EPYC).", "search for the step's paths with the learned potential PET-MAD and D3(BJ) (89 atoms): 2,253 s on 16 vCPUs (AMD EPYC).", "r²SCAN+rVV10 relaxation in our DFT code, with the learned potential PET-MAD choosing the steps, 3 runs (84 to 89 atoms): 79 to 111 s each on 16 vCPUs (AMD EPYC).", "r²SCAN+rVV10 single point in our DFT code, with a search for lower electronic states, 6 runs (84 to 89 atoms): 131 to 237 s each on 16 vCPUs (AMD EPYC).", "r²SCAN+rVV10 relaxation of a molecule in our DFT code, with the learned potential PET-MAD choosing the steps, 2 runs (2 to 5 atoms): 17 to 19 s each on 8 vCPUs (AMD EPYC).", "r²SCAN+rVV10 single point of a molecule in our DFT code, with a search for lower electronic states, 2 runs (2 to 5 atoms): 20 to 21 s each on 8 vCPUs (AMD EPYC).", "r²SCAN+rVV10 search for saddles and their ends in our DFT code, with the learned potential PET-MAD choosing the steps (89 atoms): 3,238 s on 16 vCPUs (Intel Xeon).", "rev-vdW-DF2 single point of a molecule in our DFT code, with a search for lower electronic states, 2 runs (2 to 5 atoms): 10 to 15 s each on 8 vCPUs (AMD EPYC).", "RPBE single point of a molecule in our DFT code, with a search for lower electronic states, 2 runs (2 to 5 atoms): 6 to 11 s each on 8 vCPUs (AMD EPYC, Intel Xeon).", "HSE06-D3(BJ) single point of a molecule in our DFT code, with a search for lower electronic states, 2 runs (2 to 5 atoms): 15 to 17 s each on 8 vCPUs (AMD EPYC).", "ωB97M-V single point of a molecule in our DFT code, with a search for lower electronic states, 2 runs (2 to 5 atoms): 37 to 42 s each on 8 vCPUs (AMD EPYC).", "rev-vdW-DF2 single point in our DFT code, with a search for lower electronic states (84 atoms): 78 s on 16 vCPUs (AMD EPYC).", "RPBE single point in our DFT code, with a search for lower electronic states (84 atoms): 113 s on 16 vCPUs (AMD EPYC).", "HSE06-D3(BJ) single point in our DFT code, with a search for lower electronic states (84 atoms): 20 s on one H200.", "ωB97M-V single point in our DFT code, with a search for lower electronic states (84 atoms): 64 s on one H200.", "rev-vdW-DF2 single points on 4 structures in our DFT code, with a search for lower electronic states (89 atoms): 444 s on 16 vCPUs (AMD EPYC).", "RPBE single points on 4 structures in our DFT code, with a search for lower electronic states (89 atoms): 293 s on 16 vCPUs (AMD EPYC).", "HSE06-D3(BJ) single points on 4 structures in our DFT code, with a search for lower electronic states (89 atoms): 82 s on one H200.", "ωB97M-V single points on 4 structures in our DFT code, with a search for lower electronic states (89 atoms): 264 s on one H200.", "r²SCAN+rVV10 force constants by finite differences in our DFT code, 5 runs (84 to 89 atoms): 544 to 1,194 s each on 16 vCPUs (AMD EPYC).", "r²SCAN+rVV10 force constants by finite differences in our DFT code, 2 runs (2 to 5 atoms): 35 to 48 s each on 8 vCPUs (AMD EPYC).", "single points of a molecule or a capped cluster in HSE06-D3(BJ), ωB97M-V, r²SCAN+rVV10, in a triple-zeta basis, in our DFT code, 7 runs (2 to 19 atoms): 3 to 40 s each on 8 vCPUs (AMD EPYC, Intel Xeon).", "CCSD(T) of a molecule or a capped cluster in a triple-zeta basis, with MP2 in a quadruple-zeta one, in our DFT code, 5 runs (14 to 19 atoms): 37 to 123 s each on 16 vCPUs (AMD EPYC, Intel Xeon).", "CCSD(T) of a molecule or a capped cluster in a triple-zeta basis, with MP2 in a quadruple-zeta one, in our DFT code, 2 runs (2 to 5 atoms): 4 s each on 8 vCPUs (AMD EPYC)."]}